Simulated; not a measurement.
{"formula": "BaCa2RhO5", "space_group": "Immm", "property": "effective masses", "method": {"name": "r²SCAN without spin–orbit coupling or phonons, as the bare bands' conductivity masses, averaged over each edge's carriers at 300 K", "program": "The DFT code and BoltzTraP2 26.3.1", "known_error": "We have no test on magnets or on bands as narrow as its electrons' and holes', whose masses depend strongly on the functional, and whose real carriers often hop as small polarons."}, "notes": ["A carrier's mass is the harmonic mean over directions.", "The distance to the next band is the least at one k-point, among the states within 0.1 eV of the edge.", "The masses are averaged over magnetic domains.", "The moments are held in their order, which a real crystal may have lost at 300 K. Another order, even of nearly the same energy, can halve or double a heavy mass.", "The magnetic cell is 4 times as large as the crystal's primitive cell. That folds the bands, so the next band can be the same one, brought from another wavevector.", "The remaining notes are on the crystal's structure and ground state.", "r²SCAN can choose the wrong magnetic order, or give one to a crystal that really has none."], "caution": "Some of these results are doubtful; see the notes after them.", "values": {"electron_mass_mₑ": 3.3, "electron_masses_by_direction_mₑ": {"along a": 1.4, "along b": 5.7, "along c": 40}, "electron_density_of_states_mass_mₑ": 5.4, "effective_density_of_conduction_states_at_300_K_per_cm3": 3.1e+20, "distance_to_the_next_conduction_band_of_its_spin_eV": 0.06, "hole_mass_mₑ": 3.3, "hole_masses_by_direction_mₑ": {"along a": 1.7, "along b": 3.3, "along c": 36}, "hole_density_of_states_mass_mₑ": 6.1, "effective_density_of_valence_states_at_300_K_per_cm3": 3.8e+20, "distance_to_the_next_valence_band_of_its_spin_eV": 0.02}, "structure": {"cell": {"a": 3.774, "b": 5.823, "c": 11.277}, "sites": [["Ba", "2a", 0, 0, 0], ["Ca", "4j", 0.5, 0, 0.2862], ["Rh", "2c", 0.5, 0.5, 0], ["O", "2d", 0.5, 0, 0.5], ["O", "8l", 0, 0.2344, 0.3648]], "relaxed_in": "r²SCAN", "starting_structure": "a calculated one, made by putting other elements into a structure from the Materials Project or the Crystallography Open Database and relaxing it with the learned potential PET-OMat"}, "ground_state": {"method": "r²SCAN", "program": "dft", "energy_above_hull_meV_per_atom": 17, "magnetic_order": "antiferromagnetic"}, "notes_on_the_results": {"notes": ["The gap of these bands, 0.24 eV, is well under HSE06's, 1.50, but HSE06 can overstate the gaps of such compounds, so either may be the nearer.", "The real crystal may be a metal, without these band edges.", "The remaining notes are on the crystal's structure and ground state.", "In its magnetic order, a distortion shifts atoms by up to 0.02 Å, which is averaged out in the structure that is given.", "Without a U, the gap in r²SCAN of a compound with moments on an open d shell can be several times too narrow.", "The ground state leaves out spin–orbit coupling, which is strong on Rh, and can change or remove the moments, and with them the order and any gap."]}, "run_times": {"this_property": ["r²SCAN single point with band energies, 5 runs (36 atoms, 100 k-points, spin-polarised): from 53 s (bands at 40 k-points) to 2.9 min (bands at 320 k-points) on 16 vCPUs (AMD EPYC), summing to 12 min.", "BoltzTraP2, band interpolation and Boltzmann transport (36 atoms, 16 bands, 526 irreducible k-points): 6 s on 4 vCPUs (Intel Xeon).", "Together these used 3.3 vCPU-hours."]}}